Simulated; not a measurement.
{"series": "dissociative adsorption, as the site changes (reaction: SiH₂Cl₂(g) → SiH₂Cl* + Cl*; crystal: AlN; face: (10-10); cover of the other sites: none)", "what_changes": "the site", "about": "These values are gathered from the members' own records, and the series may have further members that aren't given here. A pair of members is compared in the methods that have both. The methods disagree on it if two put it in opposite orders, each by more than any stated margin, and it's otherwise too close to tell if one is within that margin. Signs are counted likewise. A percentage is null where the mean size is within the margin. Agreement between methods doesn't show that they're right.", "quantities": [{"quantity": "the adsorption energy, in eV", "methods_and_checks": ["Plane-wave PAW DFT on slabs in VASP 6.6.1, with no zero-point terms. A learned potential proposed the structures, r²SCAN+rVV10 converged them, and any other method is a single point on those. This sort of step missed our check against measurements. Against 3 measured activation energies of hydrides' and HCl's sticking on Si(001) and Ge(001), with zero-point terms added and the lowest of our mechanisms for each, r²SCAN+rVV10 was off by 0.33 eV on average (98% of their mean size), and too low in each. On the same structures the error was 0.26 eV (77%) in HSE06-D3(BJ), 0.21 eV (62%) in rev-vdW-DF2, 0.19 eV (57%) in RPBE. An apparent activation energy of sticking is only a rough measure of the saddle's energy from the gas. These checks, and any counts of repeated searches, are from calculations in our DFT code, another code. On our DFT code's structures for 81 cases, VASP's barriers and energies differed from that code's by a mean 0.016 eV in r²SCAN+rVV10 (1.4% of their mean size), by 0.009 eV or less in HSE06-D3(BJ) and RPBE (under 1%), and by 0.031 eV in rev-vdW-DF2 (3%). In the 38 quickest of 64 cases that were repeated whole, r²SCAN+rVV10's values differed by a median 0.013 eV (1%). But three of those searches ended with another path or site, and had values up to fourfold, or 1.5 eV, apart. RPBE has no dispersion term, so can put a state that dispersion binds, as it does a large adsorbed molecule, far too high. The methods' agreement is therefore also counted without it."], "members": [{"member": "at two bonded surface atoms (bare Al and bare N)", "note": "Its own record lists a doubt. In its adsorbed state a bond of the gas is already over 20% longer.", "r²SCAN+rVV10": -4.0, "HSE06-D3(BJ)": -4.26, "rev-vdW-DF2": -3.75, "RPBE": -2.67}, {"member": "at two top atoms that face each other across a trough (bare Al and bare N)", "note": "Its own record lists a doubt. In its adsorbed state a bond of the gas is already over 20% longer.", "r²SCAN+rVV10": -4.0, "HSE06-D3(BJ)": -4.26, "rev-vdW-DF2": -3.75, "RPBE": -2.67}], "agreement": {"margin": 0.03, "all methods but RPBE": {"on_each_member's_sign": {"agree": 2, "disagree": 0}, "on_each_pair's_order": {"agree": 0, "disagree": 0, "too_close_to_tell": 1}}, "all methods": {"on_each_member's_sign": {"agree": 2, "disagree": 0}, "on_each_pair's_order": {"agree": 0, "disagree": 0, "too_close_to_tell": 1}}, "HSE06-D3(BJ) against r²SCAN+rVV10": {"on_each_member's_sign": {"agree": 2, "disagree": 0}, "on_each_pair's_order": {"agree": 0, "disagree": 0, "too_close_to_tell": 1}, "mean_difference": -0.26, "mean_absolute_difference_as_percent_of_the_mean_size": 6.5, "mean_absolute_difference_in_changes_between_members_as_percent_of_their_mean_size": null}, "rev-vdW-DF2 against r²SCAN+rVV10": {"on_each_member's_sign": {"agree": 2, "disagree": 0}, "on_each_pair's_order": {"agree": 0, "disagree": 0, "too_close_to_tell": 1}, "mean_difference": 0.25, "mean_absolute_difference_as_percent_of_the_mean_size": 6.2, "mean_absolute_difference_in_changes_between_members_as_percent_of_their_mean_size": null}, "RPBE against r²SCAN+rVV10": {"on_each_member's_sign": {"agree": 2, "disagree": 0}, "on_each_pair's_order": {"agree": 0, "disagree": 0, "too_close_to_tell": 1}, "mean_difference": 1.33, "mean_absolute_difference_as_percent_of_the_mean_size": 33.2, "mean_absolute_difference_in_changes_between_members_as_percent_of_their_mean_size": null}}}]}